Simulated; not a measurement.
{"material": "amorphous Zr₀.₉Ta₀.₁O₂.₀₅ on Si", "family": "amorphous insulators on silicon, germanium and other cubic channels", "design": {"channel": "Si", "host": "Zr", "guest": "Ta", "share": 0.1, "nitrogen": 0}, "what": "one cell of amorphous Zr₀.₉Ta₀.₁O₂.₀₅", "formula": "Ta4Zr31O72", "method": "Quenched from the melt with the learned potential PET-MAD, which also gave the vibrations, and relaxed with its cell in r²SCAN (our DFT code). The gap with vibrations is from one snapshot, so its difference from the gap at rest is noisy. A gap is at Γ. It passes over one filled level for every 20 anions, and up to as many empty ones that are spread over fewer than ten atoms. The optical permittivity is from r²SCAN in VASP.", "check_against_measurements": {"summary": "This method failed its check, against internal photoemission from one group on 12 channels and photoemission from seven groups on silicon. Between channels, a change in the insulator's conduction edge over the channel's valence edge was 0.68 eV off (root mean square), where 0.5 was allowed and predicting no change gives 0.70. A change of insulator was 0.69 eV off for electrons, against 0.64, and 0.87 for holes, against 0.92. Without silica, both were about twice as far off as predicting no change. Against internal photoemission, the conduction edges of insulators other than silica lay 0.5 eV too low on silicon, on average, and 0.5 eV too high on germanium. Barriers for holes were 0.7 eV too high on average, and Al₂O₃'s and HfO₂'s on silicon 0.9 to 2.3 eV too high. Nine of the alloy channels weren't compared, SiGe among them. The channel's gap, which the barrier for electrons subtracts, is unchecked, as are the density, the permittivity and the bonds.", "properties": {}}, "caveats": ["By our own rule, a cell is partly crystallised if its cations' strongest Bragg peak is over half a perfect crystal's. Glassy ones have 0.15 to 0.4 of it, and some lie between.", "The hybrid's gaps of these glasses can miss those of real films by about 2 eV either way. Silica's is 9.9 eV against a measured 8.9 (Afanas'ev and Stesmans, 2000)."], "quench_ps": 13.8, "partly_crystallised": false, "density_g_cm3": 5.713, "optical_permittivity_zz": 4.464, "gap_ev": {"r2scan": 4.133, "hse06": 5.194, "dielectric_dependent_pbe0": 5.716, "dielectric_dependent_pbe0_with_vibrations": 5.474}, "cations": {"Ta": {"anions_around": 5.75, "median_bond_angstrom": 1.942}, "Zr": {"anions_around": 6.71, "median_bond_angstrom": 2.147}}, "largest_force_left_ev_angstrom": 0.031, "structure_from_learned_potential": {"lattice_angstrom": [[11.136, 0.0, 0.0], [0.0, 11.136, 0.0], [0.0, 0.0, 11.136]], "sites_fractional": [["O", 0.1141, 0.2694, 0.2177], ["O", 0.9928, 0.9828, 0.1774], ["O", 0.0413, 0.7091, 0.1914], ["O", 0.2925, 0.2391, 0.0687], ["O", 0.7136, 0.96, 0.1475], ["O", 0.7337, 0.8826, 0.6795], ["Zr", 0.1652, 0.548, 0.4957], ["Zr", 0.147, 0.8646, 0.1929], ["Zr", 0.8675, 0.2724, 0.6246], ["Zr", 0.9629, 0.5579, 0.8013], ["Zr", 0.1634, 0.8097, 0.825], ["Zr", 0.2849, 0.0571, 0.9884], ["Zr", 0.7273, 0.7766, 0.0861], ["O", 0.123, 0.5372, 0.6761], ["O", 0.3448, 0.3228, 0.3443], ["O", 0.399, 0.1657, 0.8847], ["Zr", 0.0462, 0.2886, 0.391], ["O", 0.1227, 0.1385, 0.957], ["O", 0.2547, 0.859, 0.3402], ["Zr", 0.1068, 0.3226, 0.0426], ["O", 0.2612, 0.019, 0.1684], ["O", 0.898, 0.6352, 0.4441], ["Zr", 0.4003, 0.3479, 0.9446], ["Ta", 0.8134, 0.2415, 0.9126], ["O", 0.6723, 0.2122, 0.9968], ["O", 0.4711, 0.8552, 0.7343], ["O", 0.8741, 0.9082, 0.4047], ["O", 0.2423, 0.9829, 0.8099], ["O", 0.5384, 0.4547, 0.0249], ["O", 0.1818, 0.3623, 0.5297], ["Zr", 0.7733, 0.5339, 0.5408], ["Zr", 0.2519, 0.8632, 0.5262], ["O", 0.4235, 0.379, 0.5549], ["Zr", 0.6423, 0.5138, 0.1669], ["O", 0.9647, 0.7418, 0.6991], ["O", 0.0741, 0.6672, 0.9113], ["O", 0.5417, 0.6472, 0.8223], ["O", 0.2922, 0.3835, 0.8112], ["Zr", 0.2791, 0.1836, 0.2475], ["O", 0.326, 0.0173, 0.5764], ["O", 0.5336, 0.3711, 0.8159], ["O", 0.7026, 0.2141, 0.5358], ["O", 0.4998, 0.0844, 0.1251], ["Zr", 0.3196, 0.2128, 0.5243], ["O", 0.9768, 0.2263, 0.7746], ["O", 0.6036, 0.9813, 0.524], ["O", 0.8154, 0.4095, 0.895], ["O", 0.6627, 0.8533, 0.9185], ["Ta", 0.5387, 0.0319, 0.2768], ["O", 0.8654, 0.0646, 0.6413], ["O", 0.7201, 0.5976, 0.0235], ["Ta", 0.6976, 0.058, 0.6475], ["O", 0.238, 0.766, 0.6746], ["O", 0.9337, 0.2164, 0.0337], ["Zr", 0.9317, 0.5757, 0.2586], ["O", 0.8149, 0.0488, 0.9123], ["O", 0.1854, 0.1562, 0.4032], ["O", 0.4198, 0.1083, 0.3647], ["O", 0.7993, 0.4361, 0.2378], ["O", 0.8037, 0.6473, 0.82], ["O", 0.5328, 0.7419, 0.0688], ["Zr", 0.6214, 0.0339, 0.9778], ["O", 0.3214, 0.5769, 0.4043], ["O", 0.0058, 0.9405, 0.8182], ["O", 0.5198, 0.5925, 0.2796], ["O", 0.1455, 0.9008, 0.0106], ["O", 0.7322, 0.2259, 0.7486], ["Zr", 0.7319, 0.2974, 0.3514], ["Zr", 0.9823, 0.02, 0.9932], ["Zr", 0.5743, 0.3314, 0.645], ["Zr", 0.4617, 0.4474, 0.3859], ["O", 0.5996, 0.0489, 0.7903], ["O", 0.0587, 0.4178, 0.8828], ["Zr", 0.6526, 0.5141, 0.8714], ["Zr", 0.396, 0.7321, 0.301], ["O", 0.2553, 0.4576, 0.0371], ["Zr", 0.1445, 0.3586, 0.7266], ["O", 0.8652, 0.3717, 0.4599], ["Zr", 0.5684, 0.8126, 0.5869], ["O", 0.0604, 0.4777, 0.3642], ["O", 0.0791, 0.9384, 0.568], ["O", 0.4206, 0.7783, 0.4856], ["Zr", 0.8455, 0.0223, 0.2796], ["O", 0.5193, 0.8665, 0.2842], ["O", 0.0118, 0.1992, 0.5478], ["Zr", 0.9585, 0.7953, 0.5233], ["O", 0.6815, 0.1164, 0.3168], ["O", 0.6723, 0.6791, 0.5412], ["O", 0.8959, 0.1918, 0.319], ["O", 0.0314, 0.487, 0.1171], ["O", 0.3096, 0.7336, 0.9189], ["O", 0.6374, 0.4285, 0.4678], ["O", 0.2121, 0.1877, 0.6785], ["Zr", 0.0624, 0.0745, 0.6877], ["O", 0.7725, 0.6711, 0.2281], ["O", 0.5788, 0.3582, 0.2616], ["O", 0.4448, 0.9507, 0.9422], ["Zr", 0.4124, 0.0365, 0.7444], ["Zr", 0.8364, 0.8286, 0.8215], ["Ta", 0.4749, 0.7742, 0.9123], ["O", 0.2726, 0.7179, 0.1618], ["O", 0.9133, 0.4514, 0.6609], ["O", 0.8806, 0.8334, 0.0017], ["O", 0.6878, 0.4714, 0.6886], ["O", 0.4762, 0.1738, 0.6355], ["O", 0.113, 0.7244, 0.4706], ["Zr", 0.1618, 0.6069, 0.0599]]}, "structure_after_r2scan": {"lattice_angstrom": [[10.793, 0.038, -0.305], [0.038, 11.163, 0.27], [-0.305, 0.27, 11.362]], "sites_fractional": [["O", 0.1098, 0.2722, 0.2057], ["O", 0.9901, 0.984, 0.1735], ["O", 0.0479, 0.6988, 0.1765], ["O", 0.2992, 0.2383, 0.0683], ["O", 0.709, 0.9593, 0.152], ["O", 0.728, 0.892, 0.7054], ["Zr", 0.1222, 0.5517, 0.4786], ["Zr", 0.1455, 0.858, 0.1936], ["Zr", 0.8755, 0.2639, 0.6143], ["Zr", 0.9713, 0.5535, 0.792], ["Zr", 0.1525, 0.8115, 0.8189], ["Zr", 0.2896, 0.0518, 0.9986], ["Zr", 0.7343, 0.7798, 0.0948], ["O", 0.1118, 0.533, 0.6623], ["O", 0.337, 0.317, 0.3473], ["O", 0.413, 0.1572, 0.8961], ["Zr", 0.0411, 0.2851, 0.3797], ["O", 0.1265, 0.1393, 0.956], ["O", 0.2518, 0.857, 0.3485], ["Zr", 0.1139, 0.3243, 0.0293], ["O", 0.254, 0.0185, 0.1737], ["O", 0.9311, 0.6132, 0.4808], ["Zr", 0.4181, 0.342, 0.9506], ["Ta", 0.7892, 0.2472, 0.9173], ["O", 0.6519, 0.2195, 0.0057], ["O", 0.4655, 0.868, 0.742], ["O", 0.8777, 0.9093, 0.4023], ["O", 0.2324, 0.9883, 0.8071], ["O", 0.5442, 0.47, 0.0147], ["O", 0.1602, 0.3646, 0.5194], ["Zr", 0.7724, 0.5372, 0.539], ["Zr", 0.2517, 0.8542, 0.537], ["O", 0.4156, 0.374, 0.5562], ["Zr", 0.6272, 0.5275, 0.166], ["O", 0.975, 0.7464, 0.7141], ["O", 0.0766, 0.6644, 0.9087], ["O", 0.5526, 0.6682, 0.8068], ["O", 0.3103, 0.3804, 0.8142], ["Zr", 0.274, 0.1815, 0.2438], ["O", 0.3201, 0.0161, 0.5743], ["O", 0.5543, 0.3697, 0.8238], ["O", 0.6963, 0.217, 0.5337], ["O", 0.4851, 0.0734, 0.1236], ["Zr", 0.3234, 0.2049, 0.5144], ["O", 0.0122, 0.233, 0.7472], ["O", 0.5982, 0.9677, 0.5362], ["O", 0.817, 0.4133, 0.8941], ["O", 0.6589, 0.8568, 0.9304], ["Ta", 0.5355, 0.0228, 0.2766], ["O", 0.8564, 0.071, 0.6517], ["O", 0.7542, 0.5923, 0.0394], ["Ta", 0.6814, 0.0649, 0.6494], ["O", 0.2435, 0.762, 0.6893], ["O", 0.9345, 0.2241, 0.0184], ["Zr", 0.9267, 0.5561, 0.1996], ["O", 0.8028, 0.0629, 0.9254], ["O", 0.182, 0.1524, 0.3959], ["O", 0.4208, 0.101, 0.3615], ["O", 0.7857, 0.4303, 0.2307], ["O", 0.8084, 0.6456, 0.8234], ["O", 0.5488, 0.7121, 0.0641], ["Zr", 0.6084, 0.0368, 0.9791], ["O", 0.301, 0.5759, 0.4035], ["O", 0.9967, 0.9469, 0.8232], ["O", 0.5114, 0.5956, 0.2879], ["O", 0.1496, 0.9008, 0.0125], ["O", 0.7379, 0.2385, 0.7467], ["Zr", 0.7204, 0.2989, 0.3509], ["Zr", 0.9827, 0.0255, 0.9912], ["Zr", 0.5762, 0.3429, 0.6517], ["Zr", 0.446, 0.4495, 0.3878], ["O", 0.5973, 0.0556, 0.7974], ["O", 0.0723, 0.4129, 0.8652], ["Zr", 0.663, 0.5252, 0.8723], ["Zr", 0.3912, 0.7311, 0.3242], ["O", 0.2708, 0.4588, 0.0348], ["Zr", 0.1607, 0.3576, 0.7153], ["O", 0.866, 0.368, 0.4567], ["Zr", 0.5789, 0.8001, 0.6164], ["O", 0.0419, 0.4741, 0.3306], ["O", 0.0745, 0.9265, 0.5868], ["O", 0.4288, 0.7658, 0.5075], ["Zr", 0.8471, 0.0267, 0.2758], ["O", 0.5233, 0.858, 0.2932], ["O", 0.0079, 0.1778, 0.5306], ["Zr", 0.9424, 0.7892, 0.5318], ["O", 0.6773, 0.1135, 0.3181], ["O", 0.7326, 0.7146, 0.5521], ["O", 0.8871, 0.1991, 0.3055], ["O", 0.0355, 0.4868, 0.0807], ["O", 0.311, 0.7231, 0.9269], ["O", 0.6312, 0.4337, 0.4663], ["O", 0.2367, 0.189, 0.6732], ["Zr", 0.0737, 0.0714, 0.684], ["O", 0.7743, 0.6702, 0.238], ["O", 0.5615, 0.368, 0.2606], ["O", 0.4383, 0.9384, 0.9501], ["Zr", 0.4032, 0.0449, 0.7461], ["Zr", 0.8418, 0.8227, 0.8331], ["Ta", 0.4784, 0.7725, 0.9117], ["O", 0.2843, 0.7256, 0.1678], ["O", 0.887, 0.4469, 0.6648], ["O", 0.8856, 0.8385, 0.0083], ["O", 0.6585, 0.5043, 0.6789], ["O", 0.4923, 0.1664, 0.6301], ["O", 0.1111, 0.737, 0.4776], ["Zr", 0.1859, 0.6135, 0.0528]]}, "run_times": ["r²SCAN and HSE06 on the channel's crystal in our DFT code (8 atoms): 26 s on 16 vCPUs (Intel Xeon).", "melt, quench and vibrations of the glass with PET-MAD, 6 runs (107 atoms): 2,308 to 2,404 s each on 4 vCPUs (AMD EPYC).", "r²SCAN relaxation of the glass in our DFT code, 6 runs (107 atoms): 113 to 614 s each on 16 vCPUs (AMD EPYC, Intel Xeon).", "levels of the glass in our DFT code, once with HSE06 and twice with dielectric-dependent PBE0, 6 runs (107 atoms): 336 to 632 s each on 16 vCPUs (AMD EPYC, Intel Xeon).", "melt and quench of the insulator on the channel with PET-MAD, 10 runs (214 atoms): 553 to 1,282 s each on 16 vCPUs (AMD EPYC, Intel Xeon).", "r²SCAN relaxation of the stack in our DFT code, 10 runs (214 atoms): 84 to 175 s each on 16 vCPUs (AMD EPYC, Intel Xeon)."]}